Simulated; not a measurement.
{"defect": "a vacancy of O", "place": "7.4 Å into the amorphous HfSiO₄ from interface 2, the lower (001) face of Si under HfSiO₄", "stack": "HfSiO₄ on Si(001)", "series": ["the O vacancy in a stack of HfSiO₄ on Si(001), by its depth at interface 2, the lower (001) face of Si under HfSiO₄"], "model": "The clean cell has 234 atoms and is 10.9 × 10.9 Å in the plane. It repeats 17 Å of Si and 16 Å of amorphous HfSiO₄, with no vacuum. The cell is a periodic stack of 17 Å of Si(001), at its own r²SCAN lattice in the plane, and 16 Å of amorphous HfSiO₄, of about 5.5 g/cm³. The channel's two faces have 24 Si–O and 4 Si–H bonds, and 2 Si–Si between their own atoms. The film has just enough oxygen to close every shell. The learned potentials NEP89 and PET-MAD melted the film and cooled it over about 160 ps, with restraints that kept the faces' chosen bonds, the layers and a small dipole, and kept it from crystallising. It was chosen from several such quenches for a clean gap and a weak field in the channel, in r²SCAN. r²SCAN made and undid 24 defects in it, to let it settle, and relaxed its atoms and its period. A real interface has many local structures, and this is only one model.", "method": "Plane-wave PAW DFT in our DFT code, with waves that fade out about a cutoff of 510 eV and end at 561, the one k-point (¼, ¼, ¼) and 0.01 eV of Gaussian smearing. The meta-GGA r²SCAN and the screened hybrid HSE06 each relaxed all the atoms, at a fixed lattice. The learned potential PET-MAD, which knows no charge, relaxed 42 starts near this site and proposed 12 forms. Rough neutral single points, and then the relaxed states' orbitals, suggested which charges could be stable with the Fermi level between about -1.6 and 2.7 eV on HSE06's scale below. No charge past ±4 was tried, nor past ±2 in a cell that differs from the clean one only by an O atom or an added H. r²SCAN relaxed the likeliest forms, and some that were built by rule, with the charge +2, +1 or 0. In each charge that it held, it also relaxed any new form among the lowest two that another learned potential found from those forms and 32 or more distortions. That search had two rounds, whose starts and forms are counted together, repeats included. The second had more and other distortions, and handed up to twice as many forms to r²SCAN. HSE06 relaxed the lowest of them and further starts, with the charge +2, +1 or 0. Each charge's lowest state was then solved again, in every functional, with a free spin and a search for lower electronic states. A charge counts only if it stays at the defect. Its periodic images are removed by this study's own solution of Komsa and Pasquarello's model, with a Gaussian charge and a fitted dipole between layers of calculated permittivity, lined up at the far atoms. As a check, HSE06 relaxed each state again in a cell of twice the area, without that search. A layer's band edges are calculated apart, in the same functional on a k-mesh, and lined up by the potential at its inner atoms. They are the bulk material's, and lack a thin layer's confinement, though a monolayer's are those of the lone sheet. A crystal's have r²SCAN's shift from spin–orbit coupling, which nothing else has, and a glass's lie in the tails of its bands. No energy has vibrations or temperature.", "known_errors": "Against 10 measured levels of dangling bonds at Si and SiC under SiO₂, HSE06 was 0.58 eV off on average (28% of the gap). That failed our check, as it did no better between like cases than predicting no change. On Si its +1/0 levels were on average 0.31 eV too low (28%), and its 0/−1 levels 0.13 eV too high (12%). On SiC those of a C adatom over a second-layer C, which may not be the measured centre, were 2.01 eV too high (62%). Against 46 measured levels of main-group defects in bulk crystals, placed in the middle of such stacks' channels, HSE06 gave a value for 43, and was 0.13 eV off on average (7% of the gap). That missed our marks, but beat predicting no change between like cases. Against 24 measured levels of transition metals placed likewise, HSE06 was 0.18 eV off on average (13% of the gap). That passed our check. Against 9 measured levels in insulators, which are less surely assigned, HSE06 gave a value for 7, and was 0.54 eV off on average (8% of the insulator's calculated gap), mostly too low. That missed our marks, but beat predicting no change between like cases. Against 36 measured valence offsets at insulators, HSE06 was 0.73 eV off on average (36% of their size), mostly too low. That missed our marks, but beat predicting no change between like cases. HSE06's isotropic hyperfine couplings were a median of 22% from 9 measured ones. That missed our marks, but beat predicting no change between like cases. A 4×4 k-mesh moved r²SCAN's formation energies of seven defects by up to 0.03 eV (about 1%) in a stack on Si that is 12 Å wide, and a Si vacancy's by 0.18 eV (about 5%) in one of 11 Å. The search for forms had one round unless the method says two, and it can miss a lower one, above all in a glass. After one round, a harder search put some charge over 0.1 eV lower in r²SCAN in 18 of 70 random defects, by 0.55 eV on average (19% of those formation energies) and up to 1.3. After two, a third round did so in 8 of 50 others, by 0.47 eV on average (23% of those formation energies) and up to 1.0. A state with fewer than two unpaired electrons had our DFT code's light search for lower electronic states, and its standard one lowered none of 180 such states. In 139 defects, VASP's r²SCAN levels on the same structures differed by 0.02 eV on average (0.8% of the first layer's HSE06 gap).", "notes": ["In a cell of twice the area, charge +2 relaxed to other bonds, which is part of its change there.", "No vacancy was annealed. An ionic glass can close up around an ionised one, so charge +2 may reach lower forms, which would raise its levels. In two bulk cells of amorphous IGZO, anneals gained 0.5 to 0.9 eV, though much of that may have been the glass's own ageing.", "The defect may have further levels in its own layer's wider gap, since a charge whose orbital lies in the bands of Si can't be kept on it here."], "conventions": "Edges, levels and orbitals count from each functional's own valence edge of Si, where that layer comes nearest to the defect. A formation energy has the Fermi level there, and exchanges atoms with O₂ molecules. Atoms keep their numbers in the clean stack. The near atoms' places count from the defect's centre, with z across the layers. Each is at its periodic image nearest that, so a bond may cross the cell's edge. An IAO charge is an atom's charge in our DFT code's intrinsic atomic orbitals. A distortion includes any shift of whole layers against each other, which so small a cell can exaggerate.", "the_site_in_the_clean_stack_in_HSE06": {"atoms": [{"atom": "O164", "bonds_angstrom": ["Si 1.619", "Hf 1.973"], "bond_angles_degrees": [136.3], "iao_charge": -0.85}], "distances_between_its_neighbours_angstrom": [3.34]}, "band_edges_eV": {"HSE06": {"Si": {"valence": 0.0, "conduction": 1.13}, "amorphous HfSiO₄": {"valence": -3.14, "conduction": 2.76}}, "HISS": {"Si": {"valence": 0.0, "conduction": 1.41}, "amorphous HfSiO₄": {"valence": -3.58, "conduction": 3.16}}, "TASK": {"Si": {"valence": 0.0, "conduction": 1.0}, "amorphous HfSiO₄": {"valence": -2.9, "conduction": 2.81}}, "r²SCAN": {"Si": {"valence": 0.0, "conduction": 0.76}, "amorphous HfSiO₄": {"valence": -2.6, "conduction": 2.15}}, "G₀W₀ from HSE06, in the bulk crystal, on HSE06's scale, with no like correction to the defect's levels": {"known_error": "G₀W₀'s edges aren't shown to be better than the hybrids'. It has no vertex terms or vibrations, its gap of Si is 1.41 eV, or 26% over the 1.12 measured at room temperature, and a start from r²SCAN made seven crystals' gaps 6 to 15% narrower.", "Si": {"valence": -0.55, "conduction": 0.86}}}, "lowest held charges as the Fermi level rises through the gap of Si": {"HSE06": ["+2", "0"], "HISS": ["+2", "0"], "TASK": ["+2", "0"], "r²SCAN": ["+2", "0"]}, "charge_transition_levels": [{"charges": "+2/+1", "eV": {"HSE06": 0.54, "HISS": 0.64, "TASK": 0.3, "r²SCAN": 0.14}, "against Si": {"in the gap": ["HSE06", "HISS", "TASK", "r²SCAN"]}, "in_HSE06": {"both_charges_can_be_the_lowest": false, "mass_weighted_distortion_angstrom_root_u": 10.0, "note": "The two charges differ in their bonds, so the distortion and any relaxation energy include that rebonding, which may have a barrier.", "from the edges of Si, eV": {"over_valence": 0.54, "under_conduction": 0.59}, "from the edges of amorphous HfSiO₄, eV": {"over_valence": 3.68, "under_conduction": 2.22}, "eV in a cell of twice the area": 0.49}}, {"charges": "+2/0", "eV": {"HSE06": 0.29, "HISS": 0.45, "TASK": 0.07, "r²SCAN": 0.03}, "against Si": {"in the gap": ["HSE06", "HISS", "TASK", "r²SCAN"]}, "in_HSE06": {"both_charges_can_be_the_lowest": true, "mass_weighted_distortion_angstrom_root_u": 25.8, "note": "The two charges differ in their bonds, so the distortion and any relaxation energy include that rebonding, which may have a barrier.", "from the edges of Si, eV": {"over_valence": 0.29, "under_conduction": 0.84}, "from the edges of amorphous HfSiO₄, eV": {"over_valence": 3.43, "under_conduction": 2.47}, "eV in a cell of twice the area": 0.26}}, {"charges": "+1/0", "eV": {"HSE06": 0.04, "HISS": 0.25, "TASK": -0.15, "r²SCAN": -0.09}, "against Si": {"in the gap": ["HSE06", "HISS"], "under the valence edge": ["TASK", "r²SCAN"]}, "in_HSE06": {"both_charges_can_be_the_lowest": false, "mass_weighted_distortion_angstrom_root_u": 22.4, "note": "The two charges differ in their bonds, so the distortion and any relaxation energy include that rebonding, which may have a barrier.", "from the edges of Si, eV": {"over_valence": 0.04, "under_conduction": 1.08}, "from the edges of amorphous HfSiO₄, eV": {"over_valence": 3.19, "under_conduction": 2.71}, "eV in a cell of twice the area": 0.02}}], "U = E(q+1) + E(q−1) − 2E(q), in eV, by q": {"+1": {"HSE06": -0.5, "HISS": -0.39, "TASK": -0.45, "r²SCAN": -0.22}}, "charge_states": [{"charge": "+2", "formation_energy_eV": {"HSE06": 5.5, "HISS": 5.58, "r²SCAN": 6.23}, "in_HSE06": {"net_spin_moment_mu_B": 0, "atoms": [{"atom": "Si139", "bonds_angstrom": {"O166": 1.608, "O131": 1.61, "O153": 1.655, "O187": 1.726}, "bond_angles_degrees": [88.4, 105.4, 107.6, 112.4, 116.1, 125.6], "iao_charge": 1.77, "iao_charge_in_the_clean_stack": 1.77}, {"atom": "Hf152", "bonds_angstrom": {"O150": 1.926, "O221": 2.002, "O212": 2.042, "O205": 2.149, "O189": 2.157, "O165": 2.45}, "iao_charge": 1.66, "iao_charge_in_the_clean_stack": 1.67}, {"atom": "Hf144", "bonds_angstrom": {"O217": 2.002, "O202": 2.048, "O205": 2.099, "O177": 2.119, "O189": 2.278, "O174": 2.335}, "iao_charge": 1.65, "iao_charge_in_the_clean_stack": 1.66}, {"atom": "O212", "bonds_angstrom": {"Si201": 1.601, "Hf152": 2.042}, "bond_angles_degrees": [104.7], "iao_charge": -0.87, "iao_charge_in_the_clean_stack": -0.88}, {"atom": "Hf145", "bonds_angstrom": {"O160": 1.918, "O123": 1.943, "O188": 1.968, "O180": 2.029}, "bond_angles_degrees": [97.5, 100.9, 103.7, 108.1, 111.1, 130.8], "iao_charge": 1.62, "iao_charge_in_the_clean_stack": 1.64}, {"atom": "O151", "bonds_angstrom": {"Si141": 1.601, "Hf222": 2.067}, "bond_angles_degrees": [100.8], "iao_charge": -0.88, "iao_charge_in_the_clean_stack": -0.91}, {"atom": "O160", "bonds_angstrom": {"Hf145": 1.918, "Hf230": 2.006}, "bond_angles_degrees": [123.1], "iao_charge": -0.77, "iao_charge_in_the_clean_stack": -0.82}, {"atom": "Hf179", "bonds_angstrom": {"O121": 1.914, "O137": 1.998, "O176": 2.077, "O122": 2.082, "O216": 2.197}, "iao_charge": 1.67, "iao_charge_in_the_clean_stack": 1.68}], "distances_across_the_defect_angstrom": {"Si139–Hf152": 5.24}, "new_bonds_angstrom": {"Si139–O187": 1.73, "Hf144–O174": 2.34, "Hf152–O165": 2.45, "Hf152–O212": 2.04, "Hf193–O209": 2.45}, "broken_bonds_angstrom": {"Hf144–O212": 2.87, "Hf145–O151": 2.85, "O160–Hf179": 3.23}, "largest_move_of_a_host_atom_angstrom": {"within 5 Å": 1.13, "beyond": 0.65}, "included_correction_for_periodic_images_eV": 0.18, "near_atoms_angstrom": {"O153": [-0.85, 2.09, -0.55], "Si139": [-0.91, 2.28, 1.09], "O131": [0.43, 1.9, 1.9], "O189": [2.49, 1.08, -0.35], "Hf152": [2.49, -0.72, -1.53], "O221": [0.93, -1.66, -2.36], "O194": [2.39, -0.7, 1.86], "O166": [-2.13, 1.48, 1.76], "Hf208": [2.5, 1.22, 1.77], "O150": [2.69, -2.13, -0.24], "O186": [-1.08, -3.09, -1.19], "Si231": [-0.27, -2.68, -2.58], "O161": [-1.93, -1.06, 3.01], "Si146": [2.83, -2.16, 1.34], "O205": [2.13, 0.72, -3.09], "Si175": [-1.67, 3.49, -0.81], "O187": [-1.5, 3.88, 0.83], "O174": [0.95, 3.15, -2.79], "O180": [0.49, -2.1, 3.75], "O233": [2.0, -3.43, 1.87], "Hf144": [3.05, 2.35, -2.15], "Hf222": [-1.18, -4.62, 0.3], "O212": [4.43, -0.15, -1.81], "O217": [2.69, 4.15, -1.35], "Si141": [1.49, -4.85, 1.25], "O165": [3.86, -2.38, -2.7], "O151": [0.04, -5.06, 1.91], "O176": [-1.62, 2.61, 4.46], "Si201": [5.19, -1.49, -2.23], "O177": [4.97, 2.86, -1.42], "Hf145": [0.64, -3.98, 4.49], "O216": [-4.17, 2.38, 3.8], "O202": [3.84, 3.36, -3.75], "O160": [-1.08, -4.82, 4.61], "O188": [1.98, -5.39, 4.15], "Hf230": [-2.69, -3.9, 5.38], "Hf179": [-3.19, 3.71, 5.25], "O123": [1.06, -3.51, 6.32], "O137": [-4.06, 5.33, 4.45], "O121": [-4.37, 2.94, 6.55], "O122": [-2.52, 5.15, 6.59]}}, "change of HSE06's formation energy in a cell of twice the area, eV": 0.07, "higher_forms_without_the_electronic_search": {"r²SCAN": [{"eV_higher": 0.71, "net_spin_moment_mu_B": 0, "new_bonds_angstrom": {"Hf144–O174": 2.33, "Hf152–O165": 2.3, "Hf152–O212": 2.06, "Hf193–O209": 2.44}}, {"eV_higher": 1.01, "net_spin_moment_mu_B": 0, "new_bonds_angstrom": {"Hf144–O174": 2.32, "Hf152–O194": 2.53, "Hf152–O212": 2.03, "Hf193–O209": 2.55}, "broken_bonds_angstrom": {"Hf144–O212": 2.87}}]}}, {"charge": "+1", "formation_energy_eV": {"HSE06": 6.04, "HISS": 6.22, "r²SCAN": 6.37}, "in_HSE06": {"net_spin_moment_mu_B": 1, "atoms": [{"atom": "Si139", "bonds_angstrom": {"O153": 1.623, "O166": 1.629, "O131": 1.644}, "bond_angles_degrees": [106.6, 107.9, 114.1], "iao_charge": 1.33, "iao_charge_in_the_clean_stack": 1.77}, {"atom": "Hf152", "bonds_angstrom": {"O150": 1.923, "O221": 1.996, "O212": 2.056, "O205": 2.143, "O189": 2.217, "O165": 2.351}, "iao_charge": 1.65, "iao_charge_in_the_clean_stack": 1.67}, {"atom": "Hf145", "bonds_angstrom": {"O160": 1.93, "O188": 1.985, "O123": 1.998, "O180": 2.041, "O151": 2.426}, "iao_charge": 1.63, "iao_charge_in_the_clean_stack": 1.64}, {"atom": "O210", "bonds_angstrom": {"Si228": 1.606, "Hf230": 2.022}, "bond_angles_degrees": [137.4], "iao_charge": -0.87, "iao_charge_in_the_clean_stack": -0.85}, {"atom": "O160", "bonds_angstrom": {"Hf145": 1.93, "Hf230": 2.012}, "bond_angles_degrees": [121.4], "iao_charge": -0.78, "iao_charge_in_the_clean_stack": -0.82}, {"atom": "Hf179", "bonds_angstrom": {"O121": 1.927, "O137": 2.006, "O176": 2.064, "O122": 2.101, "O216": 2.19}, "iao_charge": 1.68, "iao_charge_in_the_clean_stack": 1.68}], "distances_across_the_defect_angstrom": {"Si139–Hf152": 4.54}, "new_bonds_angstrom": {"Hf144–O174": 2.42, "Hf152–O165": 2.35, "Hf152–O212": 2.06}, "broken_bonds_angstrom": {"Hf145–O210": 2.99, "O160–Hf179": 2.97}, "largest_move_of_a_host_atom_angstrom": {"within 5 Å": 1.05, "beyond": 0.34}, "hirshfeld_spins": {"Si139": 0.66}, "hyperfine_couplings_MHz": [{"atom": "Si139", "isotope": "Si-29", "isotropic": -995.5, "principal_values": [-1104.4, -941.5, -940.7]}, {"atom": "O153", "isotope": "O-17", "isotropic": -91.6, "principal_values": [-109.8, -82.9, -81.9]}, {"atom": "O131", "isotope": "O-17", "isotropic": -63.2, "principal_values": [-88.8, -50.9, -49.8]}, {"atom": "O166", "isotope": "O-17", "isotropic": -54.8, "principal_values": [-72.0, -46.5, -45.9]}], "localised_orbitals": [{"eV": -1.49, "spin": "up", "filling": 1.0, "share_on_the_near_atoms": 0.89, "largest_shares": {"Si139": 0.57, "O131": 0.1}}, {"eV": 1.58, "spin": "down", "filling": 0.0, "share_on_the_near_atoms": 0.83, "largest_shares": {"Si139": 0.49}}], "included_correction_for_periodic_images_eV": 0.02, "near_atoms_angstrom": {"Si139": [-0.7, 1.3, 0.93], "O131": [0.5, 1.49, 2.04], "O153": [-0.75, 2.47, -0.2], "O189": [2.5, 1.07, -0.34], "Hf152": [2.47, -0.76, -1.59], "O166": [-2.11, 1.34, 1.74], "O221": [0.96, -1.73, -2.48], "O194": [2.48, -0.7, 1.97], "O150": [2.59, -2.07, -0.19], "Hf208": [2.58, 1.21, 1.76], "O186": [-1.07, -3.05, -1.25], "O205": [2.07, 0.75, -3.06], "Si231": [-0.26, -2.72, -2.64], "O161": [-1.93, -1.05, 3.1], "Si146": [2.86, -2.13, 1.38], "Si175": [-1.75, 3.72, -0.52], "O180": [0.46, -2.18, 3.77], "O233": [2.1, -3.43, 1.95], "Si228": [-0.77, -1.36, 4.33], "O212": [4.39, -0.08, -1.87], "O165": [3.84, -2.34, -2.66], "O151": [0.11, -4.94, 2.1], "O176": [-1.57, 2.6, 4.45], "Hf145": [0.53, -4.13, 4.34], "O210": [-1.54, -2.26, 5.41], "O216": [-4.12, 2.41, 3.8], "O160": [-1.2, -4.93, 4.59], "O188": [1.93, 5.36, 4.19], "Hf179": [-3.11, 3.75, 5.19], "Hf230": [-2.73, -3.9, 5.41], "O123": [0.99, -3.65, 6.23], "O137": [-4.08, 5.35, 4.45], "O121": [-4.26, 2.94, 6.51], "O122": [-2.55, 5.17, 6.64]}}, "change of HSE06's formation energy in a cell of twice the area, eV": 0.02, "higher_forms_without_the_electronic_search": {"r²SCAN": [{"eV_higher": 0.43, "net_spin_moment_mu_B": 1, "new_bonds_angstrom": {"Hf144–O174": 2.36, "Hf152–O165": 2.33, "Hf152–O212": 2.06, "Hf193–O209": 2.52}, "broken_bonds_angstrom": {"O160–Hf179": 3.05}}]}}, {"charge": "0", "formation_energy_eV": {"HSE06": 6.08, "HISS": 6.47, "r²SCAN": 6.28}, "in_HSE06": {"net_spin_moment_mu_B": 0, "atoms": [{"atom": "Si139", "bonds_angstrom": {"O153": 1.652, "O166": 1.67, "O131": 1.69, "Hf152": 2.947}, "bond_angles_degrees": [96.9, 99.2, 101.4, 103.4, 110.2, 143.9], "iao_charge": 1.07, "iao_charge_in_the_clean_stack": 1.77}, {"atom": "Hf152", "bonds_angstrom": {"O150": 1.928, "O221": 1.976, "O205": 2.088, "O189": 2.141, "Si139": 2.947}, "iao_charge": 1.5, "iao_charge_in_the_clean_stack": 1.67}], "distances_across_the_defect_angstrom": {"Si139–Hf152": 2.95}, "new_bonds_angstrom": {"Si139–Hf152": 2.95}, "largest_move_of_a_host_atom_angstrom": {"within 5 Å": 0.22, "beyond": 0.08}, "localised_orbitals": [{"eV": -1.89, "spin": "both", "filling": 1.0, "share_on_the_near_atoms": 0.76, "largest_shares": {"Si139": 0.36, "Hf152": 0.17, "O131": 0.07, "O153": 0.06}}], "included_correction_for_periodic_images_eV": 0.0, "near_atoms_angstrom": {"Si139": [-0.37, 1.15, 0.78], "Hf152": [1.46, -0.3, -1.04], "O153": [-0.54, 2.5, -0.15], "O166": [-1.85, 1.07, 1.53], "O131": [0.6, 1.48, 2.12], "O221": [0.68, -1.64, -2.26], "O189": [2.6, 1.28, -0.16], "O150": [2.57, -1.69, -0.3], "O194": [2.65, -0.59, 2.0], "O205": [1.88, 0.77, -2.78], "O186": [-1.21, -3.12, -1.21], "Hf208": [2.71, 1.34, 1.91], "Si146": [2.88, -1.97, 1.24], "O161": [-1.88, -1.12, 3.06], "Si231": [-0.38, -2.79, -2.57], "Si175": [-1.64, 3.66, -0.44], "O233": [2.02, -3.22, 1.72]}}, "change of HSE06's formation energy in a cell of twice the area, eV": 0.0}], "agreement_of_the_functionals": {"formation_energies_of_one_sign": "3 of 3"}, "run_times": ["r²SCAN relaxation in our DFT code, 15 runs (233 to 234 atoms): 97 to 1,565 s each on 16 vCPUs (AMD EPYC, AMD EPYC 9755, Intel Xeon, Intel Xeon 6975P-C).", "search of the defect's forms with the learned potential PET-MAD, 2 runs (233 atoms): 284 to 298 s each on 16 vCPUs (AMD EPYC).", "r²SCAN single point with a search for lower states in our DFT code, 4 runs (233 to 234 atoms): 191 to 437 s each on 16 vCPUs (AMD EPYC, Intel Xeon).", "r²SCAN rough single points on the proposed forms in our DFT code, 3 runs (233 atoms): 61 to 362 s each on 16 vCPUs (AMD EPYC, Intel Xeon).", "relaxations with a learned potential, and not DFT, 6 runs (233 atoms): 7 to 13 s each on one shared H100.", "HSE06 relaxation in our DFT code, 4 runs (233 to 234 atoms): 419 to 2,507 s each on 16 vCPUs (AMD EPYC, AMD EPYC 9755, Intel Xeon).", "HSE06 single point with a search for lower states in our DFT code (234 atoms): 46 s on one H200.", "HSE06 single point with a search for lower states in our DFT code, 3 runs (233 atoms): 47 to 56 s each on one H100.", "HISS single point with a search for lower states in our DFT code, 3 runs (233 to 234 atoms): 66 to 94 s each on one H100.", "HISS single point with a search for lower states in our DFT code (233 atoms): 1,163 s on 32 vCPUs (Intel Xeon).", "TASK single point with a search for lower states in our DFT code, 4 runs (233 to 234 atoms): 209 to 605 s each on 16 vCPUs (AMD EPYC, AMD EPYC 9755, Intel Xeon).", "HSE06 relaxation in our DFT code (468 atoms): 43 s on one H200.", "HSE06 relaxation in our DFT code, 3 runs (467 atoms): 1,653 to 3,053 s each on 60 vCPUs (AMD EPYC, Intel Xeon)."]}